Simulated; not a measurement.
{"formula": "Ag6SnF12", "space_group": "R-3", "property": "relaxed structure and formation energy", "method": {"name": "r²SCAN", "program": "dft", "known_error": "On oxides and halides in our tests, it missed measured formation enthalpies by 0.07 eV per atom and volumes by 1% on average. Its competing phases and elements may have used any of our builds. Put on one zero, their energies agreed within 0.13 meV per atom in nine of ten, but about one magnetic run in fifty ended in another state."}, "notes": ["A learned potential took the relaxation's first steps, and DFT finished it. No distortion of lower symmetry was looked for, except any that an order of spins or orbitals brings, so the crystal may be unstable against one.", "The values with spin–orbit coupling rest on a further run, with no atom moved and the spins started along c. All the others leave it out.", "The hull is built from a list of measured and predicted phases of these elements, in the same method. Most of those were relaxed by a learned potential and then loosely by DFT, which in a few left the potential's cell as it was.", "In our tests the cohesive energies of 22 transition metals missed by 0.4 eV per atom on average, and a compound carries its elements' errors in proportion.", "The states at the Fermi level are averaged over about 0.1 eV.", "A label such as F1 counts that element's sites, in the structure's order.", "The formation energy is relative to fcc Ag, grey Sn and F₂ molecules.", "Our list of phases has no other structure of this formula, so none was compared.", "Without a U, r²SCAN can turn an insulating oxide or halide with moments into a metal.", "r²SCAN can give a metal moments that are too large, or that the real one lacks, and can choose the wrong order."], "structure": {"cell": {"a": 10.101, "c": 9.754}, "sites": [["Ag", "18f", 0.0389, 0.2474, 0.6463], ["Sn", "3a", 0, 0, 0], ["F", "18f", 0.0194, 0.2312, 0.3974], ["F", "18f", 0.0547, 0.1826, 0.8866]], "relaxed_in": "r²SCAN", "before_relaxation": {"source": "a calculated one from the Open Quantum Materials Database", "space_group": "R-3", "cell": {"a": 9.999, "c": 9.643}, "sites": [["Ag", "18f", 0.0383, 0.2474, 0.6456], ["Sn", "3a", 0, 0, 0], ["F", "18f", 0.0204, 0.2293, 0.3969], ["F", "18f", 0.0533, 0.1857, 0.8845]]}}, "values": {"formation_energy_eV_per_atom": -1.641, "energy_above_hull_meV_per_atom": 5, "cohesive_energy_eV_per_atom": 3.27, "band_gap_eV": 0.0, "states_at_fermi_level_per_eV_per_atom": 0.44, "unenhanced_sommerfeld_coefficient_mJ_per_K2_per_mol_of_atoms": 1.03, "density_g_per_cm3": 5.74, "volume_Å3_per_atom": 15.12, "magnetic_order": "ferromagnetic", "kind_of_order_is_decided_in_this_method": true, "net_moment_μB_per_formula_unit": 2.0, "formation_energy_with_spin_orbit_eV_per_atom": -1.64, "band_gap_with_spin_orbit_eV": 0.0, "states_at_fermi_level_with_spin_orbit_per_eV_per_atom": 0.42, "dimensions_of_bonding": 3, "is_polar": false, "nearest_neighbours_Å": {"Sn–F": 1.98, "Ag–F": 2.19}, "neighbours": {"Ag": "7 F at 2.19 to 2.74 Å", "Sn": "6 F at 1.98 Å [SnF₆ octahedron]", "F1": "4 Ag at 2.19 to 2.46 Å", "F2": "1 Sn at 1.98 Å and 3 Ag (1 at 2.46, 1 at 2.73 and 1 at 2.74 Å)"}, "shortest_distances_of_other_pairs_Å": {"Ag–Ag": 3.65, "Ag–Sn": 3.77}, "lowest_mixture_of_other_formulas": [{"formula": "Ag2SnF6", "space_group": "C2/m", "share_of_atoms": 0.474, "formation_energy_eV_per_atom": -2.068, "structure_is_from": "our own calculations"}, {"formula": "Ag3F4", "space_group": "I-42d", "share_of_atoms": 0.368, "formation_energy_eV_per_atom": -1.241, "structure_is_by_analogy": true}, {"formula": "AgF2", "space_group": "Pbca", "share_of_atoms": 0.158, "formation_energy_eV_per_atom": -1.328, "structure_is_from": "the Materials Project"}], "energy_above_that_mixture_meV_per_atom": 5}, "notes_on_the_results": {"notes": ["Through its 7 F, Ag shares edges with 8 Ag and 1 Sn, and corners with 2 Ag and 1 Sn. Through its 6 F, Sn shares edges with 6 Ag, and corners with 6 Ag.", "The relaxed crystal is itself among the listed phases, one from OQMD.", "Its Fermi level lies about 0.3 eV below a gap of about 1.3 eV, with 2 holes between them for every 19 atoms."]}, "run_times": {"relaxation_and_ground_state": ["The learned potential PET-MAD, first guess at the structure, which DFT may not use (19 atoms): 19 s on 4 vCPUs (AMD EPYC).", "r²SCAN single point, 2 runs (19 atoms): 16 s (5×5×5 k-mesh, light settings) and 21 s (54 k-points, spin-polarised) on 4 vCPUs (AMD EPYC).", "r²SCAN single point, 14 runs (spin-polarised): from 9 s to 57 s (both of those: 19 atoms, 5×5×5 k-mesh, light settings) on 16 vCPUs (AMD EPYC), summing to 6.5 min.", "r²SCAN relaxation (19 atoms, 160 k-points, spin-polarised, 8 steps): 36 s on 16 vCPUs (AMD EPYC).", "r²SCAN single point (19 atoms, 5×5×5 k-mesh, spin-polarised, light settings): 73 s on 16 vCPUs (AMD EPYC).", "r²SCAN single point with band energies, 2 runs (19 atoms, 324 k-points, spin-polarised): 21 s (bands at 3 k-points) and 37 s (bands at 156 k-points) on 16 vCPUs (AMD EPYC).", "r²SCAN single point with density of states (19 atoms, 81 k-points, 648-point k-mesh for the density of states, spin-polarised): 19 s on 16 vCPUs (AMD EPYC).", "r²SCAN+SOC single point with density of states (19 atoms, 81 k-points, 648-point k-mesh for the density of states): 11 min on 16 vCPUs (Intel Xeon).", "Together these used 5.5 vCPU-hours."]}}